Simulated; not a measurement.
{"material": "amorphous Ta₅₄Pb₂₅Zr₂₁ oxide", "nominal_atomic_percent": {"O": 66.89, "Pb": 8.28, "Ta": 17.88, "Zr": 6.95}, "how_its_cells_were_made": "The learned potential PET-MAD-S 1.6 cooled 6 melts of about 101 atoms (starting temperature 4300 to 4500 K) at 95 to 99 K/ps, with its pressure corrected to DFT's, to 45% of their starting temperature, and then to 300 K in a few ps. VASP, in r²SCAN+rVV10 without spin, then relaxed each glass's atoms and volume at 0 K. Springs kept the hot anions from pairing. So fast a quench leaves more disorder than a real glass has, and the composition may really crystallise or unmix.", "cell": "Number 2 of 6. One cell's values scatter about the glass's.", "atoms_in_the_cell": {"O": 68, "Pb": 9, "Ta": 18, "Zr": 7}, "structure": {"method": "A learned potential's quench, last relaxed in r²SCAN+rVV10 by our DFT code.", "cubic_cell_side_angstrom": 11.376, "positions_angstrom": {"O": [[4.98, 9.48, 2.4], [6.19, 8.09, 10.79], [1.82, 0.83, 10.89], [0.58, 8.71, 0.9], [10.14, 3.88, 7.18], [6.26, 10.47, 7.35], [3.32, 10.25, 7.85], [2.21, 9.5, 3.2], [1.91, 7.06, 2.48], [1.79, 5.53, 0.35], [2.79, 2.48, 3.13], [7.78, 7.29, 2.19], [8.38, 11.25, 3.44], [7.54, 10.85, 10.03], [7.96, 5.4, 0.2], [1.69, 1.35, 8.44], [10.48, 7.11, 2.49], [1.46, 2.35, 5.89], [5.46, 5.66, 6.2], [0.97, 3.56, 1.62], [8.95, 10.4, 6.43], [3.91, 5.04, 2.68], [8.65, 0.72, 8.26], [0.68, 3.76, 9.65], [9.87, 4.78, 1.76], [8.07, 3.04, 8.72], [4.42, 1.67, 6.74], [3.43, 8.02, 9.58], [0.02, 9.79, 5.16], [9.59, 3.29, 11.04], [3.11, 3.58, 8.61], [4.85, 0.48, 4.4], [0.42, 7.79, 9.04], [5.93, 6.57, 3.88], [10.66, 6.32, 11.05], [9.25, 8.32, 0.1], [0.43, 1.03, 1.84], [10.81, 1.47, 7.14], [6.85, 4.2, 2.31], [3.57, 6.8, 4.92], [10.44, 10.16, 9.92], [3.18, 2.8, 0.23], [8.53, 8.57, 8.41], [3.16, 4.38, 5.4], [4.68, 1.48, 9.51], [0.69, 10.36, 7.75], [5.04, 7.91, 7.64], [9.16, 2.37, 2.45], [1.11, 5.09, 6.94], [4.46, 9.36, 5.19], [1.52, 9.74, 10.15], [8.0, 2.29, 5.69], [8.71, 5.62, 4.63], [1.2, 5.0, 3.93], [5.26, 3.23, 4.65], [9.2, 8.47, 4.37], [7.31, 2.28, 0.19], [7.02, 8.02, 5.64], [0.5, 7.23, 4.92], [10.62, 0.71, 4.49], [3.26, 0.22, 1.95], [9.24, 0.31, 0.66], [10.66, 1.31, 9.88], [2.13, 7.62, 6.99], [4.57, 5.72, 10.32], [10.51, 10.09, 2.73], [6.72, 6.01, 8.74], [2.61, 0.12, 5.28]], "Pb": [[6.8, 1.78, 3.69], [8.73, 5.3, 9.15], [2.34, 5.67, 9.46], [10.53, 8.17, 6.97], [2.87, 8.67, 0.82], [5.77, 6.05, 1.27], [7.34, 9.71, 0.63], [10.37, 4.03, 4.02], [5.42, 3.36, 8.0]], "Ta": [[2.2, 1.73, 1.52], [4.78, 5.01, 4.54], [10.04, 0.57, 2.29], [7.9, 10.27, 8.21], [5.19, 7.64, 5.84], [3.04, 2.09, 9.81], [9.03, 2.32, 7.19], [0.59, 0.06, 9.52], [8.21, 3.6, 1.17], [2.09, 5.22, 2.23], [1.84, 6.1, 5.56], [7.86, 7.11, 4.13], [9.53, 10.36, 4.66], [2.21, 8.87, 8.42], [5.41, 7.12, 9.44], [3.87, 10.41, 3.45], [11.05, 8.54, 10.66], [9.33, 6.65, 1.14]], "Zr": [[0.69, 3.18, 7.62], [8.66, 1.38, 10.28], [0.7, 0.28, 5.96], [11.32, 4.32, 0.03], [4.54, 11.07, 6.52], [0.42, 8.5, 3.26], [3.32, 2.22, 5.07]]}}, "density": {"method": "The volume that VASP's r²SCAN+rVV10 gave after the learned potential's quench.", "known_error": "It was 4% from the measured density (root mean square) in 45 oxide glasses and dense films.", "g_per_cm3": 7.72}, "thermal_conductivity": {"method": "Calculated by the harmonic theory of Allen and Feldman, in r²SCAN+rVV10 without spin, by our plane-wave PAW DFT code. That relaxed the cell's atoms again at its volume, to 0.003 eV/Å, and found its force constants by perturbation theory, at 500 eV and Γ. They were interpolated to 4×4×4 wavevectors, with the long-ranged forces of the Born charges. A mode's diffusivity sums its couplings to the others by the heat flux, and we gave that sum's delta function a Gaussian's standard deviation of 0.96 meV, which is four spacings of the lower half of the modes. The modes have Bose–Einstein statistics, and the structure is frozen at every temperature. Anharmonicity, the long free paths of sound waves, any electrons' heat and a film's interfaces are left out.", "known_error": "It usually reads low, and it failed its check on films. For about 55 bulk oxide glasses at room temperature, it gave a median 0.8 of the measured value, and 0.65 to 1.1 for eight in ten. About a quarter of those were measured as diffusivities, which we multiplied by our own heat capacities. For 19 oxide and nitride films the median was 0.8 too, but that range was 0.5 to 1.6, and it predicted the changes between one laboratory's films no better than assuming none. In–Zn and In–Ga–Zn oxides read 0.45 to 0.75, and no oxide of Hf or Zr could be checked. Other temperatures are nearly unchecked, and the cold values can be much lower still, as Si₃N₄'s was at 100 K.", "at_300_k_w_per_m_k": 0.619, "along_x_y_and_z_at_300_k_w_per_m_k": [0.543, 0.683, 0.63], "by_temperature_w_per_m_k": {"100 K": 0.327, "150 K": 0.439, "200 K": 0.518, "250 K": 0.576, "300 K": 0.619, "400 K": 0.673, "500 K": 0.704, "600 K": 0.723}}, "dielectric_response": {"method": "Perturbation theory in r²SCAN+rVV10 by our DFT code, on a shifted 2×2×2 mesh, with the ions' part from the harmonic modes at Γ. One soft mode can dominate that part in a cell.", "known_error": "These weren't themselves checked against measurements. In 356 oxide cells both constants were a median 2% above those of a method in VASP, whose static constant erred by about 25% against measured oxides. That one was 1.6 to 1.8 times too high for five of nine films with much La or Zr, and only 0.4 to 0.6 of the four highest measured constants, those of Nb₂O₅, SrTa₂O₆, LaLuO₃ and a bismuth borate.", "electronic_dielectric_constant": 4.53, "static_dielectric_constant": 24.2, "mean_born_charges_e": {"O": -2.51, "Pb": 3.35, "Ta": 5.68, "Zr": 5.43}}, "run_times": ["r²SCAN+rVV10 relaxation, perturbation theory with a field and Allen–Feldman sums in our DFT code (102 atoms): 689 s on 16 vCPUs (AMD EPYC)."]}